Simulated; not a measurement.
{"formula": "InSe", "space_group": "R3m", "property": "a dopant's or impurity's charge states, levels and formation energy", "of": {"defect": "interstitial Si"}, "series": ["Guests between the atoms in InSe (R3m)", "Si between the atoms in different crystals"], "results": {"r²SCAN+rVV10": {"method": {"name": "r²SCAN+rVV10 supercell at one k-point, searched from several starting structures in PBEsol, with more supplied afterwards, corrected for its size, and set against HSE06's band edges, with the energies of the states that are stable or nearly so from a larger supercell of 128 atoms at four k-points", "program": "VASP 6.6.1 for the supercells and the alignment of the band edges, and our DFT code for the host's permittivities, gap in HSE06 and competing phases, with our own scripts for the search, the relaxations and the size correction", "known_error": "As it's run here, against 10 measured levels of interstitials (all in Si or Ge), this method was 0.08 eV off on average, or 7% of the gap (18% at worst), where guessing mid-gap is 27% off. Any that it didn't find in the gap (2) count as at its edge. That passed our mark. The tests of the method as it's run here weren't blind: the calculation, and our rules for which values count, were refined after results on those cases had been seen, though nothing was fitted to them. Formation energies were checked only for 8 interstitial 3d metals in Si, and were 0.43 eV (16%) from measured ones on average, and mostly too low.", "formation_energies": "They are VASP's, all lowered by 0.03 eV, which is our DFT code's difference from it on single points at a charge of 0, each with its own elements. That is because VASP's PAW files here are lighter."}, "values": {"host_band_gap_in_HSE06_eV": 1.16, "stable_charges": [2, 0, -2], "further_charges_may_be_stable": true, "transition_levels": [{"charges": "+2/0", "above_valence_band_eV": 0.41, "below_conduction_band_eV": 0.75}, {"charges": "0/-2", "above_valence_band_eV": 1.0, "below_conduction_band_eV": 0.15}], "formation_energy_with_fermi_level_at_valence_band_top_eV": {"+2": 1.33, "0": 2.14, "-1": 3.84, "-2": 4.15}, "formation_energy_with_fermi_level_in_mid_gap_eV": 2.14, "growth_for_these_energies": {"favours_the_defect": "most", "chemical_potentials_from_elements_at_0_K_eV": {"Si": 0.0}, "in_equilibrium_with": ["elemental Si"]}}, "bader_charges": {"method": "Bader's partition of r²SCAN+rVV10's density in our DFT code, on VASP's structures and spins, in units of e. They are usually much smaller than formal charges.", "by_the_cell's_charge": {"+2": {"guest": 1.39, "nearest_neighbours": [{"element": "In", "count": 1, "mean_charge": 0.95, "in_the_perfect_crystal": 0.77}, {"element": "Se", "count": 3, "mean_charge": -0.94, "in_the_perfect_crystal": -0.77}]}, "0": {"guest": 0.15, "nearest_neighbours": [{"element": "In", "count": 3, "mean_charge": 0.71, "in_the_perfect_crystal": 0.77}, {"element": "Se", "count": 1, "mean_charge": -1.05, "in_the_perfect_crystal": -0.77}]}, "−2": {"guest": -0.44, "nearest_neighbours": [{"element": "In", "count": 4, "mean_charge": 0.65, "in_the_perfect_crystal": 0.77}]}}}, "second_code": {"method": "Our DFT code repeated the stable states in r²SCAN+rVV10 as single points on VASP's structures and spins, with its own PAW files and its own energies of the elements. It then searched each for a lower electronic state, with the spin free and the atoms held. The structures, the band edges, any change in a larger supercell and any hydrogen-like estimate are taken from the first calculation, so those aren't checked.", "levels_above_valence_band": {"(+2/0)": {"VASP_eV": 0.41, "dft_eV": 0.41, "difference_as_percent_of_the_gap": 0.6}, "(0/−2)": {"VASP_eV": 1.0, "dft_eV": 1.01, "difference_as_percent_of_the_gap": 0.8}}, "formation_energy_from_the_elements_in_mid_gap": {"VASP_eV": 2.17, "dft_eV": 2.14, "difference_as_percent": -1.2}, "search_by_charge": {"+2": "It found no state more than 0.05 eV lower.", "0": "It found no state more than 0.05 eV lower.", "−2": "It found no state more than 0.05 eV lower."}}}, "HSE06": {"method": {"name": "HSE06 supercell at one k-point, with the atoms relaxed from where r²SCAN+rVV10 left them after a search in PBEsol, and from the structures that were supplied afterwards, and corrected for its size, with r²SCAN+rVV10's changes of energy in a larger supercell of 128 atoms at four k-points", "program": "Our DFT code, after the semilocal runs in VASP 6.6.1, with our own scripts for the search, the relaxations and the size correction", "known_error": "As it's run here, against 9 measured levels of interstitials (all in Si or Ge), this method was 0.13 eV off on average, or 12% of the gap (28% at worst), where guessing mid-gap is 26% off. Any that it didn't find in the gap (2) count as at its edge. That missed our pass mark, since it lacked over a fifth of the levels. It gave no value for 1 more. The tests of the method as it's run here weren't blind: the calculation, and our rules for which values count, were refined after results on those cases had been seen, though nothing was fitted to them."}, "values": {"host_band_gap_eV": 1.15, "stable_charges": [2, 0, -2], "transition_levels": [{"charges": "+2/0", "above_valence_band_eV": 0.5, "below_conduction_band_eV": 0.65}, {"charges": "0/-2", "above_valence_band_eV": 1.07, "below_conduction_band_eV": 0.07}]}}, "DD-RSH-CAM": {"method": {"name": "DD-RSH-CAM supercell at one k-point, with the atoms relaxed from where r²SCAN+rVV10 left them after a search in PBEsol, and from the structures that were supplied afterwards, and corrected for its size, with r²SCAN+rVV10's changes of energy in a larger supercell of 128 atoms at four k-points", "program": "Our DFT code, after the semilocal runs in VASP 6.6.1, with our own scripts for the search, the relaxations and the size correction", "known_error": "As it's run here, against 9 measured levels of interstitials (all in Si or Ge), this method was 0.23 eV off on average, or 20% of the gap (54% at worst), and mostly too high, where guessing mid-gap is 26% off. Any that it didn't find in the gap (2) count as at its edge. That missed our pass mark, since it lacked over a fifth of the levels. It gave no value for 1 more. The tests of the method as it's run here weren't blind: the calculation, and our rules for which values count, were refined after results on those cases had been seen, though nothing was fitted to them."}, "values": {"host_band_gap_eV": 1.45, "stable_charges": [2, 0, -2], "further_charges_may_be_stable": true, "transition_levels": [{"charges": "+2/0", "above_valence_band_eV": 0.61, "below_conduction_band_eV": 0.84}, {"charges": "0/-2", "above_valence_band_eV": 1.2, "below_conduction_band_eV": 0.24}]}}}, "formation_energy_from_the_elements_in_mid_gap": {"about": "The guest comes from its element at 0 K, and any atom that it replaces returns to its own, so no compound limits their chemical potentials. The Fermi level is in the middle of HSE06's gap, and each method has its own lowest charge there. The elements have r²SCAN's structures and magnetic orders in each method, but for weak moments and moves worth under 0.05 eV, and any change that r²SCAN found in a larger supercell is added in each. Unless it's noted otherwise, the r²SCAN and rev-vdW-DF2 values are VASP's, shifted by our DFT code's difference from it on single points in r²SCAN. The HSE06 value comes from the same code and supercells as its levels, with no dispersion forces. The rev-vdW-DF2 value comes from single points in VASP on r²SCAN's structures and spins, at each charge within 0.5 eV of the lowest in r²SCAN. HSE06's and rev-vdW-DF2's formation energies haven't been checked against measurements.", "r²SCAN+rVV10": {"program": "VASP, shifted towards our DFT code", "charge": 0, "energy_eV": 2.14}, "HSE06": {"program": "our DFT code", "charge": 0, "energy_eV": 2.29, "by_charge_with_fermi_level_at_valence_band_top_eV": {"+2": 1.29, "0": 2.29, "−2": 4.43}}, "rev-vdW-DF2": {"program": "VASP, shifted towards our DFT code", "charge": 0, "energy_eV": 2.03}, "agreement": {"on_the_sign": "they agree", "spread_eV": 0.26, "spread_as_percent_of_the_mean_size": 12}}, "explaining_quantities": {"about": "These are for the first supercell, and the charges that came out stable, except those whose energy is only an estimate. Each functional relaxes from the last one's structure, and stops once it's predicted to gain under 8 meV more (16 in r²SCAN, after its first step), so distances may be a few hundredths of an Å off its own minimum, or still the last one's. One k-point can split bonds that should be equal, by as much as 6% for a soft centre in a narrow gap, and so a splitting of that size doesn't show a real distortion. A guest's move off its site may be false too. Orbitals are Kohn–Sham ones at the supercell's one k-point, which misses the band edges, and count from that functional's own valence-band top with no correction for the cell's charge, so they aren't transition levels. The nearest atoms needn't all be bonded.", "host_band_edges_on_r²SCAN+rVV10's_structure_with_the_mean_potentials_aligned": {"r²SCAN+rVV10": {"valence_band_top_eV": 0.0, "conduction_band_bottom_eV": 0.79}, "HSE06": {"valence_band_top_eV": -0.2, "conduction_band_bottom_eV": 0.96}}, "host_static_permittivity_in_r²SCAN_principal_values": [7.6, 10.7, 10.7], "r²SCAN+rVV10": {"moments_and_shares": "within VASP's atomic spheres", "by_charge": {"+2": {"no_atom_moved_in_this_functional": true, "nearest_atoms_Å": {"Se": [2.33, 2.35, 2.35], "In": [2.64]}, "largest_move_of_a_host_atom_Å": 3.55, "the_cell's_moment_μB": 0, "highest_filled_orbital": {"eV": 0.15, "percent_on_the_guest": 0}, "lowest_empty_orbital": {"eV": 1.4, "percent_on_the_guest": 6}}, "0": {"nearest_atoms_Å": {"Se": [2.36], "In": [2.53, 2.55, 2.57]}, "largest_move_of_a_host_atom_Å": 3.15, "the_cell's_moment_μB": 0, "highest_filled_orbital": {"eV": -0.14, "percent_on_the_guest": 2}, "lowest_empty_orbital": {"eV": 1.49, "percent_on_the_guest": 2}}, "-2": {"nearest_atoms_Å": {"In": [2.55, 2.6]}, "largest_move_of_a_host_atom_Å": 3.83, "the_cell's_moment_μB": 0, "highest_filled_orbital": {"eV": -0.04, "percent_on_the_guest": 4}, "lowest_empty_orbital": {"eV": 1.67, "percent_on_the_guest": 1}}}}, "HSE06": {"moments_and_shares": "Hirshfeld's and Voronoi's, in our DFT code", "by_charge": {"+2": {"nearest_atoms_Å": {"Se": [2.32, 2.34, 2.35], "In": [2.63]}, "largest_move_of_a_host_atom_Å": 3.55, "the_cell's_moment_μB": 0, "highest_filled_orbital": {"eV": 0.16, "percent_on_the_guest": 1}, "lowest_empty_orbital": {"eV": 1.82, "percent_on_the_guest": 6}}, "0": {"nearest_atoms_Å": {"Se": [2.36], "In": [2.53, 2.57]}, "largest_move_of_a_host_atom_Å": 3.13, "the_cell's_moment_μB": 0, "highest_filled_orbital": {"eV": -0.15, "percent_on_the_guest": 3}, "lowest_empty_orbital": {"eV": 1.89, "percent_on_the_guest": 3}}, "-2": {"nearest_atoms_Å": {"In": [2.55, 2.59]}, "largest_move_of_a_host_atom_Å": 3.85, "the_cell's_moment_μB": 0, "highest_filled_orbital": {"eV": -0.04, "percent_on_the_guest": 6}, "lowest_empty_orbital": {"eV": 2.1, "percent_on_the_guest": 2}}}}, "DD-RSH-CAM": {"moments_and_shares": "Hirshfeld's and Voronoi's, in our DFT code", "by_charge": {"+2": {"nearest_atoms_Å": {"Se": [2.32, 2.34, 2.34], "In": [2.64]}, "largest_move_of_a_host_atom_Å": 3.54, "the_cell's_moment_μB": 0, "highest_filled_orbital": {"eV": 0.21, "percent_on_the_guest": 1}, "lowest_empty_orbital": {"eV": 2.08, "percent_on_the_guest": 6}}, "0": {"nearest_atoms_Å": {"Se": [2.35], "In": [2.55, 2.58]}, "largest_move_of_a_host_atom_Å": 3.14, "the_cell's_moment_μB": 0, "highest_filled_orbital": {"eV": -0.17, "percent_on_the_guest": 4}, "lowest_empty_orbital": {"eV": 2.17, "percent_on_the_guest": 3}}, "-2": {"nearest_atoms_Å": {"In": [2.55, 2.55, 2.56, 2.6]}, "largest_move_of_a_host_atom_Å": 3.84, "the_cell's_moment_μB": 0, "highest_filled_orbital": {"eV": -0.06, "percent_on_the_guest": 7}, "lowest_empty_orbital": {"eV": 2.37, "percent_on_the_guest": 2}}}}}, "structure": {"host": {"relaxed_in": "r²SCAN+rVV10", "relaxed_by": "our DFT code", "cell": {"a": 4.019, "c": 25.252}, "sites": [["In", "3a", 0, 0, 0], ["In", "3a", 0, 0, 0.1103], ["Se", "3a", 0, 0, 0.2832], ["Se", "3a", 0, 0, 0.4938]], "starting_structure": "a calculated one from the Materials Project"}, "defect_in_r²SCAN+rVV10": {"supercell_vectors_Å": [[-8.038, 2.32, -8.417], [-2.01, -8.122, -8.417], [-10.048, 1.16, 8.417]], "the_16_nearest_atoms_from_the_guest_by_charge_Å": {"+2": [["Se", -0.03, 1.99, 1.21], ["Se", -1.86, -1.07, 0.95], ["Se", 1.88, -1.06, 0.94], ["In", 0.0, -0.03, -2.64], ["In", -0.04, -2.32, 2.89], ["In", 2.08, 3.38, 0.17], ["In", -2.1, 3.42, 0.1], ["In", -4.15, 0.12, 0.04], ["In", -2.01, -3.64, -0.06], ["In", 2.03, -3.63, -0.07], ["In", 4.18, 0.08, -0.01], ["Se", 0.01, 2.27, -3.88], ["Se", -2.0, -1.18, -3.9], ["Se", 2.0, -1.19, -3.91], ["In", 2.04, 3.33, -2.6], ["Se", -0.01, -0.14, 4.79]], "0": [["Se", 1.81, 0.28, -1.49], ["In", 1.76, 1.02, 1.5], ["In", -0.3, -2.5, -0.38], ["In", -2.21, 1.16, -0.59], ["In", -0.31, -2.5, -3.2], ["Se", 1.78, -3.58, 0.86], ["Se", -2.29, 3.36, 0.87], ["Se", -4.14, -0.11, 0.76], ["Se", 1.82, 3.64, 1.11], ["In", -2.41, 1.09, -3.36], ["Se", 4.1, -0.24, 1.24], ["In", 1.56, 0.91, -3.95], ["In", 3.7, -2.28, -0.42], ["Se", -2.32, -3.64, 0.88], ["In", -0.23, 4.43, -0.38], ["Se", -0.3, -2.47, 3.92]], "-2": [["In", -0.01, -2.25, 1.18], ["In", -1.96, 1.14, 1.16], ["In", 1.96, 1.14, 1.17], ["In", -0.01, -0.1, -2.59], ["Se", 2.42, -1.38, -2.6], ["Se", 0.01, 2.58, -2.84], ["Se", -2.45, -1.35, -2.64], ["Se", -2.08, 3.52, -0.01], ["Se", 2.03, -3.57, 0.13], ["Se", 4.12, 0.0, 0.08], ["Se", -2.04, -3.58, 0.06], ["Se", 2.04, 3.59, 0.1], ["Se", -4.14, 0.02, 0.12], ["In", -2.0, 1.2, 3.94], ["In", -0.02, -2.32, 3.96], ["In", 2.06, 1.22, 3.96]]}}}, "notes": {"on all the methods": ["Charges from +4 to −2 were calculated, in a supercell of 48 atoms whose images lie 11.9 Å apart. There, at one mean-value k-point, away from Γ, VASP relaxed 134 defect structures with PBEsol, and then, with r²SCAN+rVV10, the best at each charge that the defect held. A relaxation stops, often at its first step in the second functional, once it is predicted to gain under 4 meV more in the first or 8 meV in the second (16 after its first step), and that gain is counted. One that runs out of steps may have up to 50 meV left. The size correction (after Kumagai and Oba) uses a static permittivity of 7.6 to 10.7 by axis. Of the structures in PBEsol, 60 began from random places, at charges of +2, +1, 0, −1 and −2, and one of these came to no usable end. Where PBEsol left other forms near the best there, the lowest few were relaxed in r²SCAN+rVV10 too. Last, seven in PBEsol began from the best structure of a nearby charge. That stage, with its finds carried to nearby charges, lowered the first supercell's own state by 0.10 eV at 0, 0.09 eV at −1 and 0.09 eV at −2. Since the first supercell's size can decide between close structures, two more of them, at charges of +2 and 0, were relaxed in r²SCAN+rVV10 in a larger one too. No clearly lower state came of that. After all that, four more structures were supplied, since other runs of ours suggested a lower state or a further stable charge. At +2, 0, −1 and −2 there were four that we had reached by relaxations, at this charge or others, from a starting structure with the guest in a host atom's place and that atom beside it. Each was relaxed in r²SCAN+rVV10 in the first supercell and, if it was sound there, in the larger one, which decides. That lowered r²SCAN+rVV10's own state by 0.23 eV at +2, 0.79 eV at 0, 0.26 eV at −1 and 1.24 eV at −2. Each form that we had reached so was also tried in PBEsol at any nearby charge where it seemed promising, and only the best were supplied.", "At a charge of +4 at least one starting structure didn't settle, or moved atoms too far out for this cell, and is left out. That near the conduction-band bottom, and at so high a charge, (0/−2) may not lie in the gap at all, given the error of the correction for the cell's size.", "But for what was supplied, only its likeliest places and some random ones were calculated, so a lower one may have been missed.", "A guest that takes a host atom's site, and leaves that atom between the others, can count as this defect too, but the search often misses such forms. The values aren't compared with those of the two as separate defects, which may cost less.", "At a charge of +2 it has in effect taken one In's site in the first supercell, so the atom without a site is the host's.", "At a charge of −2 it has in effect taken one Se's site in the first supercell, so the atom without a site is the host's.", "Only the nearest neighbours are listed, so longer bonds may be left out.", "Every value leaves out spin–orbit coupling, which in r²SCAN+rVV10 narrows the host's gap by 0.02 eV (3%).", "The host was relaxed with its symmetry kept. On a coarser k-mesh that both codes took, VASP's gap with the supercell's PAW files differs from our DFT code's in HSE06 by −0.017 eV (−1.5%), and in DD-RSH-CAM by −0.008 eV (−0.5%).", "DD-RSH-CAM's share of exact exchange comes from the electronic permittivity in r²SCAN, and wasn't made self-consistent. Fitted to the screening in the random-phase approximation on r²SCAN's bands, its inverse range is 1.18 Å⁻¹.", "The search can still miss a lower structure. In 91 settled defects of a random sample, twelve further random starting structures at each charge that they held lowered the least energy at some Fermi level by over 0.1 eV in 11, in r²SCAN's first supercell. The median of those falls was 0.4 eV (17% of the gap), and the largest 1.9 eV. Counting unstable charges too, 27 of 424 states fell by over 0.1 eV. This record's values include no such further random structures.", "At a charge of 0, −1 and −2, the stage with random starts replaced the search's earlier state, for a gain of under 0.5 eV. That earlier state may not have gone on to any larger supercell or hybrid, where it could be the lower. ", "To scale any error here, 0.1 eV is 8.7% of this crystal's gap in HSE06. The tests and other runs of ours that the methods' notes cite mostly used earlier builds of the programs."], "on r²SCAN+rVV10": ["Aligned by the mean electrostatic potential, HSE06's valence-band top lies 0.20 eV below r²SCAN+rVV10's, and its conduction-band bottom 0.17 eV above r²SCAN+rVV10's, whose gap is 0.79 eV with the supercell's settings. Unless it is said below, a deep level stays put while those edges move, so its depth changes by that edge's shift.", "With r²SCAN+rVV10, VASP also relaxed the states that are stable or nearly so in a larger supercell, of 128 atoms whose images lie 16.1 Å apart, and corrected them likewise. That changed their energies by +0.08 eV at +2, +0.19 eV at +1, +0.06 eV at 0, +0.06 eV at −1 and −0.01 eV at −2. In that cell they and the perfect crystal were last relaxed with four k-points in place of one, which by itself changed their energies by up to 0.03 eV, except that a state with a trapped or a widely spread carrier kept one, and takes that change from a state without it. The results include those changes, while the structures are the first cell's. Any other charge takes the change of the nearest one that was repeated. Counting from the valence-band top, the first cell alone gave (+2/0) at 0.42 eV; (0/−2) at 1.03 eV.", "The level (+2/0) takes more than one electron at once, and there the charge +1 lies at most 0.41 eV higher (which is what a free hole adds to the charge of 0), so the size of any negative U isn't known. The level (0/−2) takes more than one electron at once (negative U), and there the charge −1 lies 0.69 eV higher.", "At a charge of +2, it has 3 Se at 2.34 Å and 1 In at 2.64 Å, and one In atom has moved 3.5 Å away from it. At a charge of 0, it has 1 Se at 2.36 Å and 3 In at 2.53 to 2.57 Å, and one Se atom has moved 3.2 Å off its site.", "These numbers aren't settled, and are only for information. With the Fermi level at the valence-band top, the formation energy came out at 3.33 eV at a charge of +4.", "By these runs that charge is never stable, and in a larger cell the defect may not keep it.", "The level (0/−2) lies inside r²SCAN's own conduction band, and would leave the gap if it moved with that edge to HSE06's.", "The chemical potentials rest on energies at 0 K in r²SCAN+rVV10, by our DFT code, of the elements, the host and any competing phases, each relaxed within its symmetry and searched for lower magnetic states in small cells. Those phases were picked from lists of known and predicted crystals by earlier calculations and learned potentials' estimates, so one may have been missed. Unmeasured cells that seem to be only the host with a little of the guest weren't counted."], "on HSE06": ["Our DFT code then relaxed the perfect cell and eleven of the defect's structures in HSE06, on the same lattice but without dispersion forces. The perfect cell's atoms moved by up to 0.02 Å, which gained 0.04 eV, and the defect's structures were given the same moves beforehand. The valence-band top and the gap of 1.15 eV are HSE06's by our DFT code for the crystal's own cell, whose atoms were relaxed likewise, but on a k-mesh and with its symmetry kept. That narrowed the gap by 0.01 eV.", "At each structure's end our DFT code searched for a lower electronic state, with the net spin free. The atoms were held in that search, so it can miss a state that is lower only once they have moved. For the states that count it found none more than 0.03 eV lower.", "Last, this hybrid relaxed the defect straight from each supplied structure. At +2, 0, −1 and −2 that gave the state that counts, whose gain on relaxing is from there.", "With r²SCAN+rVV10, VASP also relaxed the states that are stable or nearly so in a larger supercell, of 128 atoms whose images lie 16.1 Å apart, and corrected them likewise. That changed their energies by +0.08 eV at +2, +0.19 eV at +1, +0.06 eV at 0, +0.06 eV at −1 and −0.01 eV at −2. In that cell they and the perfect crystal were last relaxed with four k-points in place of one, which by itself changed their energies by up to 0.03 eV, except that a state with a trapped or a widely spread carrier kept one, and takes that change from a state without it. HSE06 wasn't run in that cell, and its energies at those charges are given the same changes. Any other charge takes the change of the nearest one that was repeated.", "As the Fermi level rises through the gap, the defect's charge goes from +2 to 0, then −2. (+2/0) lies 0.50 eV above the valence-band top and 0.65 eV below the conduction-band bottom. It takes more than one electron at once (negative U), and there the charge +1 lies at most 0.50 eV higher (as 0 with a free hole). (0/−2) lies 1.07 eV above the valence-band top and 0.07 eV below the conduction-band bottom. It takes more than one electron at once (negative U), and there the charge −1 lies 0.78 eV higher.", "Counting from the valence-band top, the study from r²SCAN+rVV10's energies, in HSE06's gap of 1.16 eV on r²SCAN's structure, has (+2/0) at 0.41 eV; (0/−2) at 1.00 eV.", "At a charge of +2, it has 3 Se at 2.34 Å and 1 In at 2.63 Å, and one In atom has moved 3.6 Å away from it. At a charge of 0, it has 1 Se at 2.36 Å and 3 In at 2.53 to 2.57 Å, and one Se atom has moved 3.1 Å off its site.", "The defect's own relaxation in HSE06 gained 0.03 eV at +4, 0.02 eV at +3, 0.01 eV at +2, 0.01 eV at +1, 0.02 eV at 0, 0.02 eV at −1 and 0.02 eV at −2."], "on DD-RSH-CAM": ["Our DFT code then relaxed the perfect cell and eleven of the defect's structures in DD-RSH-CAM, on the same lattice but without dispersion forces. The perfect cell's atoms moved by up to 0.01 Å, which gained 0.04 eV, and the defect's structures were given the same moves beforehand. The valence-band top and the gap of 1.45 eV are DD-RSH-CAM's by our DFT code for the crystal's own cell, whose atoms were relaxed likewise, but on a k-mesh and with its symmetry kept. That narrowed the gap by 0.03 eV. DD-RSH-CAM's share of exact exchange falls from 100% at short range to 14% at long range, which is the inverse of the crystal's electronic permittivity, and is half way between at 0.4 Å.", "At each structure's end our DFT code searched for a lower electronic state, with the net spin free. The atoms were held in that search, so it can miss a state that is lower only once they have moved. For the states that count it found none more than 0.03 eV lower.", "Last, this hybrid relaxed the defect straight from each supplied structure. At +2, 0, −1 and −2 that gave the state that counts, whose gain on relaxing is from there.", "With r²SCAN+rVV10, VASP also relaxed the states that are stable or nearly so in a larger supercell, of 128 atoms whose images lie 16.1 Å apart, and corrected them likewise. That changed their energies by +0.08 eV at +2, +0.19 eV at +1, +0.06 eV at 0, +0.06 eV at −1 and −0.01 eV at −2. In that cell they and the perfect crystal were last relaxed with four k-points in place of one, which by itself changed their energies by up to 0.03 eV, except that a state with a trapped or a widely spread carrier kept one, and takes that change from a state without it. DD-RSH-CAM wasn't run in that cell, and its energies at those charges are given the same changes. Any other charge takes the change of the nearest one that was repeated.", "As the Fermi level rises through the gap, the defect's charge goes from +2 to 0, then −2. (+2/0) lies 0.61 eV above the valence-band top and 0.84 eV below the conduction-band bottom. It takes more than one electron at once, and there the charge +1 lies at most 0.61 eV higher (which is what a free hole adds to the charge of 0), so the size of any negative U isn't known. (0/−2) lies 1.20 eV above the valence-band top and 0.24 eV below the conduction-band bottom. It takes more than one electron at once (negative U), and there the charge −1 lies 0.75 eV higher.", "Counting from the valence-band top, the study from r²SCAN+rVV10's energies, in HSE06's gap of 1.2 eV, has (+2/0) at 0.41 eV; (0/−2) at 1.00 eV. That puts (+2/0) 0.75 eV and (0/−2) 0.15 eV below HSE06's conduction-band bottom.", "At a charge of +2, it has 3 Se at 2.33 Å and 1 In at 2.64 Å, and one In atom has moved 3.5 Å away from it. At a charge of −2, it has 4 In at 2.55 to 2.60 Å, and 2 Se atoms have moved 3.0 to 3.8 Å off their sites.", "The defect's own relaxation in DD-RSH-CAM gained 0.02 eV at +4, 0.02 eV at +3, 0.01 eV at +2, 0.01 eV at +1, 0.02 eV at 0, 0.01 eV at −1 and 0.01 eV at −2."]}, "run_times": ["HSE06 single point, with a search for lower states, in our DFT code (48 atoms): 154 s on 8 vCPUs (AMD EPYC).", "HSE06 relaxation, with a search for lower states, in our DFT code, 8 runs (48 to 49 atoms): 122 to 1,339 s each on 8 vCPUs (AMD EPYC, Intel Xeon).", "HSE06 band edges of the host in our DFT code (4 atoms): 7 s on 16 vCPUs (AMD EPYC).", "HSE06 relaxation of the host's own cell in our DFT code (4 atoms): 19 s on 8 vCPUs (Intel Xeon).", "HSE06 band edges of the host in our DFT code (4 atoms): 14 s on 8 vCPUs (Intel Xeon).", "DD-RSH-CAM single point, with a search for lower states, in our DFT code (48 atoms): 212 s on 8 vCPUs (AMD EPYC).", "DD-RSH-CAM relaxation, with a search for lower states, in our DFT code, 8 runs (48 to 49 atoms): 170 to 1,411 s each on 8 vCPUs (AMD EPYC, Intel Xeon).", "DD-RSH-CAM band edges of the host in our DFT code (4 atoms): 10 s on 16 vCPUs (AMD EPYC).", "DD-RSH-CAM relaxation of the host's own cell in our DFT code (4 atoms): 23 s on 8 vCPUs (Intel Xeon).", "DD-RSH-CAM band edges of the host in our DFT code (4 atoms): 13 s on 8 vCPUs (AMD EPYC).", "HSE06 relaxation, with a search for lower states, in our DFT code, 4 runs (49 atoms): 13 to 16 s each on one H100.", "DD-RSH-CAM relaxation, with a search for lower states, in our DFT code, 4 runs (49 atoms): 18 to 21 s each on one H100.", "HSE06 single point of a reference in our DFT code (2 atoms): 7 s on 8 vCPUs (AMD EPYC).", "r²SCAN+rVV10 single point, with a search for lower states, in our DFT code, 4 runs (48 to 49 atoms): 53 to 63 s each on 8 vCPUs (AMD EPYC, Intel Xeon).", "r²SCAN+rVV10 single point of a reference in our DFT code (2 atoms): 3 s on 8 vCPUs (AMD EPYC)."]}